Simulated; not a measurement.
{"formula": "VNi9Ga2", "space_group": "P4/mmm", "property": "magnetic moments under pressure", "method": {"name": "r²SCAN, from cells of slightly less and more volume with the shape and atoms relaxed, at 0 K", "program": "dft", "known_error": "In our tests of r²SCAN on three strongly magnetic metals, the net moment's fall with pressure was within 12% of the measured one in two of them, but three times too small in YFe₂, and in 29 crystals whose d ln m/d ln V was 1 or more, another meta-GGA found no magnetic order in half, and typically differed by a factor of two in the rest."}, "caution": "The crystal's structure or ground state is in some doubt; see the notes after the results.", "values": {"log_moment_slope_with_log_volume": 1.87, "hydrostatic_bulk_modulus_GPa": 216}, "structure": {"cell": {"a": 3.535, "c": 10.528}, "sites": [["V", "1a", 0, 0, 0], ["Ni", "1c", 0.5, 0.5, 0], ["Ni", "2e", 0, 0.5, 0.5], ["Ni", "2h", 0.5, 0.5, 0.3321], ["Ni", "4i", 0, 0.5, 0.1623], ["Ga", "2g", 0, 0, 0.3342]], "relaxed_in": "r²SCAN", "starting_structure": "a calculated one, made by putting other elements into a structure from the Materials Project or the Crystallography Open Database and relaxing it with the learned potential PET-OMat"}, "ground_state": {"method": "r²SCAN", "program": "dft", "energy_above_hull_meV_per_atom": 0, "magnetic_order": "ferrimagnetic", "kind_of_order_is_decided_in_this_method": false}, "notes_on_the_results": {"notes": ["With 2% less and more volume (steps of 0.02 in ln V), and the shape and atoms relaxed, in the same magnetic order, the pressure changes by +4.53 and −4.11 GPa, which is a bulk modulus of 216 GPa. Each 1% of volume changes a by 0.34% and c by 0.33%.", "The integral of the spin density's size, which is 0.14 μB per atom, changes by −3.55% when squeezed and by +3.94% when stretched, so d ln m/d ln V is 1.87. The net moment changes by −0.011 and +0.012 μB per formula unit.", "The remaining notes are on the crystal's structure and ground state.", "The magnetic order is undecided, since the lowest states are too close to rank with confidence. DFT often gives a metal weak moments that the real one lacks, so this one's may not be real."]}, "run_times": {"this_property": ["r²SCAN relaxation in a fixed cell, 5 runs (12 atoms, 726 k-points, spin-polarised): from 15 s (1 step) to 54 s (3 steps) on 16 vCPUs, summing to 2.7 min."]}}